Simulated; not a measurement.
{"formula": "Cu5FeS4", "space_group": "Pm", "property": "magnetic ground state among collinear orders", "method": {"name": "r²SCAN", "program": "dft", "known_error": "On metals of V to Ni other than oxides and halides in our tests, it told rightly whether a magnet has a net moment or is an antiferromagnet in 82 of 96, made strong magnets' net moments 14% too large on average, and gave moments to 13 of 22 that have no magnetic order. Its competing phases and elements may have used any of our builds. Put on one zero, their energies agreed within 0.13 meV per atom in nine of ten, but about one magnetic run in fifty ended in another state."}, "notes": ["The moments are spins alone, and a site's is that within a sphere whose radius is about 0.4 of its atom's shortest bond.", "A label such as Cu4 counts that element's sites, in the structure's order.", "Plain r²SCAN's moments in the antiferromagnetic metals that we tested were about right where the measured ones are large, but 1 to 2 μB too high where those are about 2 μB or less. Plain r²SCAN also gives moments, small or large, to many metals that have no magnetic order."], "caution": "Some of these results are doubtful; see the notes after them.", "structure": {"cell": {"a": 6.595, "b": 3.838, "c": 6.62, "beta": 108.9}, "sites": [["Cu", "1a", 0, 0, 0], ["Cu", "1a", 0.241, 0, 0.7375], ["Cu", "1a", 0.4958, 0, 0.4785], ["Cu", "1b", 0.764, 0.5, 0.7438], ["Cu", "1b", 1.0002, 0.5, 0.4763], ["Fe", "1b", 0.5112, 0.5, 1.0083], ["S", "1a", 0.3753, 0, 0.116], ["S", "1a", 0.8714, 0, 0.6016], ["S", "1b", 0.3846, 0.5, 0.6301], ["S", "1b", 0.8745, 0.5, 0.1162]], "relaxed_in": "r²SCAN", "starting_structure": "a calculated one from the Alexandria database"}, "values": {"magnetic_order": "antiferromagnetic", "kind_of_order_is_decided_in_this_method": true, "net_moment_μB_per_formula_unit": 0.0, "site_moments_μB": {"Cu4": [0.07, -0.07], "Cu5": [0.06, -0.06], "Fe": [3.34, -3.34], "S3": [0.1, -0.1], "S4": [0.11, -0.11]}, "list_of_orders": [{"order": "the ground state's order (spins opposed in all of the Fe–Fe pairs at 3.84 Å, none at 6.62 Å and none at 6.64 Å)", "energy_meV_per_magnetic_atom": -121}, {"order": "spins opposed in all of the Fe–Fe pairs at 3.84 Å, none at 6.62 Å and all at 6.64 Å", "energy_meV_per_magnetic_atom": -116}, {"order": "spins opposed in all of the Fe–Fe pairs at 3.84 Å, all at 6.62 Å and none at 6.64 Å", "energy_meV_per_magnetic_atom": -105}, {"order": "spins opposed in all of the Fe–Fe pairs at 3.84 Å, all at 6.62 Å and all at 6.64 Å", "energy_meV_per_magnetic_atom": -67}, {"order": "parallel spins", "energy_meV_per_magnetic_atom": 0}]}, "ground_state": {"method": "r²SCAN", "program": "dft", "energy_above_hull_meV_per_atom": 61}, "notes_on_the_results": {"notes": ["By their coarse meshes of k-points, the list's energies can be several meV off.", "Spins are opposed in all of the Fe–Fe pairs at 3.84 Å. The spins form alternating (010) layers, 3.8 Å apart.", "This is the lowest state found from nine collinear starts. The list's distances and energies, per Fe, are from rougher runs with fewer k-points, on the structure relaxed from parallel spins. With the two compared states relaxed and with the full k-points, this state lies 129 meV per Fe below parallel spins. The list leaves out further states, from −31 up.", "The ground state's bands, in r²SCAN, touch or overlap only slightly, and that functional can close a real gap."]}}